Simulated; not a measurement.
{"formula": "Y5Co5Ga", "space_group": "Cmcm", "property": "plasma frequency and Fermi velocity", "method": {"name": "r²SCAN", "program": "The DFT code and BoltzTraP2 26.3.1", "known_error": "In our tests on 28 metals, its plasma frequencies missed the measured ones by 13% in the median and were mostly too high, most of all in the magnets Fe and FeSn, at 1.7 and 2.6 times the measured."}, "notes": ["BoltzTraP2 interpolated the bands from 832 irreducible k-points. The sums over the Fermi surface are at 300 K, without spin–orbit coupling. The plasma frequency is Drude's, unscreened. All electrons are taken to have one mean free path λ, which isn't calculated. Correlations that make electrons heavier are left out.", "These are the figures of the magnetic order that is given, and can change much with that order.", "The remaining notes are on the crystal's structure and ground state.", "r²SCAN puts the magnetic metals Cr, Fe and Co too low in energy beside many of their compounds, so one that has been made can seem unstable, most of all where that element is among its competing phases.", "r²SCAN can give a metal moments that are too large, or that the real one lacks, and can choose the wrong order."], "structure": {"cell": {"a": 4.232, "b": 10.272, "c": 20.062}, "sites": [["Y", "4c", 0, 0.269, 0.25], ["Y", "8f", 0, -0.0168, 0.1547], ["Y", "8f", 0, 0.2734, 0.0662], ["Co", "4c", 0, 0.5744, 0.25], ["Co", "8f", 0, 0.3234, 0.6519], ["Co", "8f", 0, 0.4348, 0.5536], ["Ga", "4a", 0, 0, 0]], "relaxed_in": "r²SCAN", "starting_structure": "a measured one from the Crystallography Open Database"}, "values": {"plasma_frequency_eV": 1.74, "rms_fermi_velocity_1e5_m_per_s": 2.01, "resistivity_times_mean_free_path_1e-16_ohm_m2": 38.0, "lowest_plasma_frequency_eV": 0.9, "highest_plasma_frequency_eV": 2.6, "resistivity_times_mean_free_path_along_best_axis_1e-16_ohm_m2": 19.0, "resistivity_times_mean_free_path_along_worst_axis_1e-16_ohm_m2": 94.2}, "ground_state": {"method": "r²SCAN", "program": "dft", "energy_above_hull_meV_per_atom": 51, "magnetic_order": "antiferromagnetic"}, "notes_on_the_results": {"notes": ["The plasma frequency is 2.60 eV along a, 1.23 along c and 0.90 along b, with a root mean square of 1.74.", "The resistivity times λ is 19.0 × 10⁻¹⁶ Ω m² along a, 63.9 along c and 94.2 along b, with a harmonic mean of 38.0."]}, "run_times": {"this_property": ["r²SCAN single point with band energies, 20 runs (44 atoms, 144 k-points, spin-polarised): from 87 s (bands at 28 k-points) to 5.8 min (bands at 139 k-points) on 16 vCPUs (AMD EPYC), summing to 89 min.", "BoltzTraP2, band interpolation and Boltzmann transport, 5 runs (44 atoms, 54 bands): from 5 s (28 irreducible k-points) to 12 s (832 irreducible k-points) on 4 vCPUs (AMD EPYC), summing to 35 s.", "Together these used 24 vCPU-hours."]}}